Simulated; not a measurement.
{"formula": "C16H11ClO2", "space_group": "P-1", "property": "electric field gradients and quadrupole couplings", "method": {"name": "r²SCAN+rVV10", "program": "dft", "known_error": "In our tests on 74 crystals, 83 quadrupole couplings of various elements lay typically 10% from the measured ones, and within 25% four times in five, though small ones can be far off."}, "notes": ["The gradients are for atoms at rest. Vzz is the tensor's principal value of largest size. A coupling is the size of eQVzz/h, for the isotope's tabulated quadrupole moment Q (Stone, IAEA, INDC(NDS)-0833, 2021). A site's number counts its element's sites in the structure's order.", "Our tests had no ²H. Where water or a CH₃, NH₃ or NH₄ group turns, a measured coupling is an average, and can be far smaller.", "The remaining notes are on the crystal's structure and ground state.", "In a crystal of molecules, the gap in r²SCAN+rVV10 was typically 35 to 45% narrower than by G₀W₀ in our tests."], "caution": "Some of these results are doubtful; see the notes after them.", "values": {"sites": {"C1": {"Vzz_1e21_V_per_m2": -3.7, "asymmetry": 0.43}, "C2": {"Vzz_1e21_V_per_m2": 3.24, "asymmetry": 0.17}, "C3": {"Vzz_1e21_V_per_m2": 2.74, "asymmetry": 0.1}, "C4": {"Vzz_1e21_V_per_m2": 1.65, "asymmetry": 0.79}, "C5": {"Vzz_1e21_V_per_m2": 3.01, "asymmetry": 0.09}, "C6": {"Vzz_1e21_V_per_m2": 2.58, "asymmetry": 0.32}, "C7": {"Vzz_1e21_V_per_m2": 3.0, "asymmetry": 0.08}, "C8": {"Vzz_1e21_V_per_m2": -3.48, "asymmetry": 0.97}, "C9": {"Vzz_1e21_V_per_m2": 3.53, "asymmetry": 0.07}, "C10": {"Vzz_1e21_V_per_m2": 3.35, "asymmetry": 0.11}, "C11": {"Vzz_1e21_V_per_m2": -3.97, "asymmetry": 0.35}, "C12": {"Vzz_1e21_V_per_m2": 2.45, "asymmetry": 0.34}, "C13": {"Vzz_1e21_V_per_m2": 2.14, "asymmetry": 0.47}, "C14": {"Vzz_1e21_V_per_m2": 2.56, "asymmetry": 0.29}, "C15": {"Vzz_1e21_V_per_m2": -1.16, "asymmetry": 0.88}, "C16": {"Vzz_1e21_V_per_m2": 1.75, "asymmetry": 0.39}, "H1": {"Vzz_1e21_V_per_m2": 2.86, "asymmetry": 0.07, "isotope": "2H", "quadrupole_coupling_size_MHz": 0.198, "highest_NQR_line_MHz": 0.152}, "H2": {"Vzz_1e21_V_per_m2": 2.92, "asymmetry": 0.04, "isotope": "2H", "quadrupole_coupling_size_MHz": 0.202, "highest_NQR_line_MHz": 0.154}, "H3": {"Vzz_1e21_V_per_m2": 2.87, "asymmetry": 0.05, "isotope": "2H", "quadrupole_coupling_size_MHz": 0.199, "highest_NQR_line_MHz": 0.152}, "H4": {"Vzz_1e21_V_per_m2": 2.92, "asymmetry": 0.06, "isotope": "2H", "quadrupole_coupling_size_MHz": 0.202, "highest_NQR_line_MHz": 0.155}, "H5": {"Vzz_1e21_V_per_m2": 2.91, "asymmetry": 0.07, "isotope": "2H", "quadrupole_coupling_size_MHz": 0.201, "highest_NQR_line_MHz": 0.154}, "H6": {"Vzz_1e21_V_per_m2": 2.87, "asymmetry": 0.07, "isotope": "2H", "quadrupole_coupling_size_MHz": 0.198, "highest_NQR_line_MHz": 0.152}, "H7": {"Vzz_1e21_V_per_m2": 2.84, "asymmetry": 0.06, "isotope": "2H", "quadrupole_coupling_size_MHz": 0.196, "highest_NQR_line_MHz": 0.15}, "H8": {"Vzz_1e21_V_per_m2": 2.74, "asymmetry": 0.04, "isotope": "2H", "quadrupole_coupling_size_MHz": 0.189, "highest_NQR_line_MHz": 0.144}, "H9": {"Vzz_1e21_V_per_m2": 2.77, "asymmetry": 0.09, "isotope": "2H", "quadrupole_coupling_size_MHz": 0.191, "highest_NQR_line_MHz": 0.148}, "H10": {"Vzz_1e21_V_per_m2": 2.62, "asymmetry": 0.03, "isotope": "2H", "quadrupole_coupling_size_MHz": 0.181, "highest_NQR_line_MHz": 0.137}, "H11": {"Vzz_1e21_V_per_m2": 2.9, "asymmetry": 0.08, "isotope": "2H", "quadrupole_coupling_size_MHz": 0.2, "highest_NQR_line_MHz": 0.154}, "O1": {"Vzz_1e21_V_per_m2": 14.8, "asymmetry": 0.06, "isotope": "17O", "quadrupole_coupling_size_MHz": 9.15, "highest_NQR_line_MHz": 2.74}, "O2": {"Vzz_1e21_V_per_m2": -13.9, "asymmetry": 0.17, "isotope": "17O", "quadrupole_coupling_size_MHz": 8.58, "highest_NQR_line_MHz": 2.56}, "Cl": {"Vzz_1e21_V_per_m2": 34.2, "asymmetry": 0.08, "Vzz_axis": "towards a neighbouring C", "isotope": "35Cl", "quadrupole_coupling_size_MHz": 67.5, "highest_NQR_line_MHz": 33.8}}}, "structure": {"cell": {"a": 7.073, "b": 7.921, "c": 10.58, "alpha": 85.27, "beta": 81.97, "gamma": 89.75}, "sites": [["C", "2i", 0.0084, 0.331, 0.4412], ["C", "2i", 0.0187, 0.1271, 0.6291], ["C", "2i", 0.0708, 0.9868, 0.2754], ["C", "2i", 0.0872, 0.7863, 0.4575], ["C", "2i", 0.1943, 0.6086, 0.1121], ["C", "2i", 0.2054, 0.4413, 0.0824], ["C", "2i", 0.2422, 0.7379, 0.0162], ["C", "2i", 0.2655, 0.4049, 0.9569], ["C", "2i", 0.2677, 0.0152, 0.2663], ["C", "2i", 0.2859, 0.813, 0.448], ["C", "2i", 0.2974, 0.6081, 0.627], ["C", "2i", 0.3013, 0.6989, 0.8915], ["C", "2i", 0.3153, 0.5317, 0.8586], ["C", "2i", 0.3738, 0.9299, 0.351], ["C", "2i", 0.3843, 0.4953, 0.7221], ["C", "2i", 0.3899, 0.7185, 0.5362], ["H", "2i", -0.0101, 0.053, 0.207], ["H", "2i", 0.1709, 0.1514, 0.6194], ["H", "2i", 0.1464, 0.6362, 0.21], ["H", "2i", 0.1658, 0.3402, 0.1564], ["H", "2i", 0.2332, 0.8687, 0.0388], ["H", "2i", 0.3381, 0.7997, 0.8161], ["H", "2i", 0.338, 0.1038, 0.1909], ["H", "2i", 0.3498, 0.3641, 0.7088], ["H", "2i", 0.4566, 0.2693, 0.4697], ["H", "2i", 0.4604, 0.4907, 0.2986], ["H", "2i", 0.5263, 0.9522, 0.3431], ["O", "2i", 0.1036, 0.5875, 0.6406], ["O", "2i", 0.1779, 0.3646, 0.4213], ["Cl", "2i", 0.2759, 0.1918, 0.925]], "relaxed_in": "r²SCAN+rVV10", "starting_structure": "a measured one from the Crystallography Open Database"}, "ground_state": {"method": "r²SCAN+rVV10", "program": "dft", "energy_above_hull_meV_per_atom": 205, "magnetic_order": "none"}, "notes_on_the_results": {"notes": ["By Löwdin's projections, Cl's p orbital along the axis of Vzz holds 1.30 electrons, and the two across it 1.94 each on average. These counts move charge from anions to cations, so they compare only between sites with like neighbours, and to about 0.03 electron. In our tests such counts followed large changes of a gradient, but not always those of about 10%.", "Where the asymmetry is near 1, Vzz's sign and axis say little.", "The remaining notes are on the crystal's structure and ground state.", "Its volume ends 7% smaller than in the measured structure from which it began. The calculation leaves out thermal and zero-point expansion."]}, "run_times": {"this_property": ["r²SCAN+rVV10 single point with electric field gradients (60 atoms, 72 k-points): 22 s on 16 vCPUs (AMD EPYC).", "r²SCAN+rVV10 single point (60 atoms, 72 k-points): 39 s on 16 vCPUs (AMD EPYC).", "Together these used 16 vCPU-minutes."]}}